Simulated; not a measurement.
{"material": "amorphous SiO₂/largely crystalline HfO₂ with an oxide layer of 75% Tl and 25% Ti", "family": "dipole layers between amorphous silica and largely crystalline hafnia", "design": {"dopant": "Tl", "codopant": "Ti", "share": 25}, "added_cations_1e14_per_cm2": {"Ti": 1.81, "Tl": 5.44}, "method": "Learned potentials made this structure. NEP89 quenched the two films, and PET-MAD relaxed them, and then, with every mass set to 25 u, melted the middle of the stack at 5000 K, held it at 3200 K for 4.5 ps, cooled it to 1400 K in 9 ps and then to 100 K, and relaxed it. r²SCAN at 500 eV (PAW, Γ point, dipole correction) then relaxed it for up to 12 steps, towards 0.12 eV/Å. Atoms tagged 0 stayed where the potentials put them, and those tagged 2 moved as one body. The undoped stacks' and crystalline oxides' values were calculated beforehand in the DFT code, with the same PAW files. A threshold shift is the vacuum step of a blank, which is the same stack with a layer of HfO₂, less this stack's.", "check_against_measurements": "This method missed its check: for six elements, differences between mean shifts were 0.32 V off, where 0.25 was allowed and predicting no change gives 0.44. That supports a large change's direction, and not its size. The other quantities are unchecked. Measured with Ti alone, in other stacks: about +0.25 V for 1 nm of its oxide (Maeng et al., Applied Physics Letters 96, 082905, 2010). No measured shift was compared for Tl.", "limits": "There is no silicon channel, gate metal or fixed charge, and the layer was put at the interface by hand. The potentials have no explicit long-range electrostatics. PET-MAD's energies favour large dipoles more than r²SCAN's do, so it probably exaggerates differences between layers. The slab's free faces can set its gap. The melt's height is fixed by an assumed volume for each oxide, which the added thickness mostly repeats.", "note": "This is one small glass. Its step scatters from glass to glass by 0.6 to 1.2 V, depending on the layer, so only the mean of many is a prediction. A state's shares are as the DFT code divides it among the atoms, and another division would give other shares.", "zero_of_the_shifts": "The blank only adds HfO₂ to HfO₂, which should shift nothing, yet its vacuum step lies 0.26 ± 0.05 V from that of the stack with no layer, for an unknown cause. So the zero of these shifts is unsure by about that much, and those from the blank were mostly more negative than the measured ones.", "threshold_shift_of_all_cells_V": {"mean": -0.962, "standard_error": 0.072, "cells": 125, "mean_from_the_stack_with_no_layer": -0.69}, "r2SCAN": {"vacuum_step_hafnia_less_silica_eV": -0.457, "slab_gap_eV": 2.831, "highest_filled_state_shares": {"O": 0.63, "Si": 0.0, "Hf": 0.03, "Tl": 0.32, "Ti": 0.03}, "lowest_empty_state_shares": {"O": 0.24, "Si": 0.0, "Hf": 0.05, "Tl": 0.68, "Ti": 0.02}, "threshold_shift_V": -0.773, "largest_force_left_eV_per_angstrom": 0.087, "dopants": {"Ti": {"effective_coordination_number": 4.17, "oxygen_bond_angstrom": 1.867, "share_of_its_oxygens_on_Si": 0.12, "share_of_its_oxygens_on_Hf": 0.62}, "Tl": {"effective_coordination_number": 2.64, "oxygen_bond_angstrom": 2.523, "share_of_its_oxygens_on_Si": 0.08, "share_of_its_oxygens_on_Hf": 0.75}}, "Si_O_Si_bridges": 47, "oxygens_on_one_Si": 2, "O_O_bonds": 0}, "structure_from_the_learned_potentials": {"cell_angstrom": [10.5, 10.5, 29.0], "elements": "O Si O O Si Si O O O O O Si O Si O Si O O Si O O O O Si Si O Si O Si O Si O O O Si Si O O Si O O O Si O Si O Si Si Si O O O Si Si O O O Si O O O O O O O Si O O O O O O O O O Hf Hf O O O O O O O O Hf O O O O O O O Hf O O O O O O Hf Hf O O O O Hf O Hf Hf O O O Hf Hf O O O O Hf O O O Hf O Hf O O O Hf Hf Hf O Hf O Hf O Hf Hf Hf Hf O O Hf O Tl O O Tl Ti O O O Tl Ti Tl Tl O Tl", "tags": "100000110010011000101101101111001010101110010001001100001110001000001010212211122222122112221212211112211111122111121221112122222222221111221111111111111111111", "positions_angstrom": [[8.402, 9.397, 9.556], [5.124, 1.172, 6.144], [5.323, 3.706, 8.482], [8.865, 1.651, 5.846], [7.66, 2.62, 6.365], [10.136, 1.412, 6.817], [8.032, 1.211, 12.305], [3.884, 0.314, 10.341], [8.237, 4.099, 6.113], [4.528, 6.225, 8.488], [0.073, 8.422, 12.167], [8.641, 9.618, 7.973], [7.549, 8.554, 5.122], [4.676, 1.43, 11.179], [3.607, 2.579, 11.576], [0.167, 6.698, 8.508], [8.772, 8.165, 7.271], [3.753, 8.69, 8.949], [2.876, 10.002, 9.359], [9.89, 0.076, 7.695], [10.096, 4.219, 10.12], [5.35, 0.949, 12.565], [0.75, 8.021, 7.711], [9.778, 7.214, 11.478], [1.083, 9.701, 11.875], [2.434, 0.303, 8.007], [7.366, 8.58, 10.504], [8.19, 7.482, 11.36], [2.497, 3.446, 10.791], [3.273, 4.478, 9.862], [5.025, 7.752, 8.532], [9.002, 6.321, 5.303], [5.937, 1.899, 10.241], [10.246, 2.674, 7.845], [9.497, 1.585, 11.81], [6.013, 2.256, 8.678], [0.14, 0.514, 12.18], [3.163, 4.462, 7.084], [10.457, 2.775, 9.435], [1.587, 4.262, 11.866], [6.685, 9.571, 11.563], [3.552, 1.296, 5.763], [1.809, 5.321, 6.782], [2.277, 9.679, 12.914], [9.44, 5.14, 6.331], [1.423, 5.681, 8.335], [2.34, 0.419, 6.398], [10.46, 4.367, 11.713], [8.935, 7.883, 5.663], [7.305, 10.165, 7.249], [1.584, 9.657, 10.298], [9.853, 3.056, 12.452], [4.047, 4.688, 8.476], [1.264, 8.144, 6.162], [5.156, 1.198, 7.781], [0.493, 4.634, 6.062], [6.195, 7.888, 9.644], [6.823, 0.23, 12.703], [9.502, 1.708, 10.186], [9.471, 5.82, 7.809], [0.996, 1.225, 5.992], [10.416, 8.448, 5.259], [9.963, 5.796, 12.268], [2.024, 6.709, 5.916], [6.22, 2.295, 5.653], [6.49, 9.203, 6.201], [7.465, 2.416, 7.97], [5.609, 8.139, 7.056], [10.381, 7.085, 10.003], [2.268, 9.375, 5.875], [1.515, 2.508, 9.883], [5.518, 10.246, 5.466], [4.34, 5.009, 23.828], [2.735, 6.558, 18.144], [6.824, 10.258, 22.061], [8.299, 3.258, 23.447], [9.329, 6.786, 19.712], [5.43, 8.431, 20.2], [8.166, 8.522, 19.786], [1.574, 3.255, 22.062], [4.342, 8.507, 23.825], [6.821, 3.259, 22.065], [9.547, 3.266, 21.86], [4.342, 1.508, 23.825], [10.046, 4.081, 15.555], [5.709, 5.009, 22.355], [4.3, 10.26, 21.868], [0.09, 3.352, 18.276], [2.617, 3.326, 18.19], [1.574, 6.755, 22.064], [1.9, 1.503, 23.875], [9.594, 1.51, 23.814], [8.136, 1.535, 19.944], [0.461, 5.005, 22.347], [0.196, 10.21, 18.254], [7.154, 8.509, 23.876], [1.899, 5.002, 23.877], [0.185, 1.524, 20.149], [2.919, 8.487, 19.813], [5.428, 1.538, 20.189], [1.468, 1.495, 18.479], [0.464, 8.504, 22.344], [4.296, 6.76, 21.869], [2.928, 5.003, 20.125], [7.957, 10.422, 18.031], [5.478, 3.335, 18.289], [6.624, 1.533, 18.485], [2.926, 1.532, 19.98], [6.7, 8.464, 18.348], [0.464, 1.504, 22.344], [7.155, 1.507, 23.875], [5.424, 10.197, 18.361], [5.468, 6.695, 18.198], [9.296, 10.258, 19.689], [4.044, 3.25, 19.753], [1.9, 8.506, 23.875], [2.708, 10.378, 18.113], [6.823, 6.758, 22.065], [1.577, 10.255, 22.059], [1.51, 5.005, 18.707], [5.466, 5.045, 20.212], [8.148, 4.968, 20.01], [9.593, 5.01, 23.821], [9.248, 3.236, 19.786], [9.594, 8.506, 23.816], [8.3, 6.756, 23.448], [4.294, 3.263, 21.87], [9.547, 6.759, 21.86], [7.152, 5.008, 23.878], [3.045, 3.254, 23.454], [8.3, 10.256, 23.445], [5.712, 1.507, 22.354], [9.55, 10.258, 21.86], [3.047, 10.254, 23.451], [0.158, 8.468, 20.174], [6.726, 5.006, 18.598], [6.206, 1.225, 16.444], [4.103, 6.77, 19.741], [3.046, 6.754, 23.454], [5.712, 8.508, 22.353], [4.024, 10.245, 19.764], [7.973, 6.617, 18.085], [0.182, 5.021, 20.239], [1.473, 8.518, 18.336], [0.884, 1.768, 16.474], [9.357, 6.631, 15.862], [6.915, 8.785, 16.397], [8.829, 1.297, 15.762], [0.352, 9.974, 15.143], [7.443, 0.05, 15.967], [0.207, 6.693, 18.216], [7.006, 10.158, 14.156], [1.756, 8.411, 16.387], [1.898, 3.364, 14.939], [9.699, 2.718, 16.567], [3.349, 6.84, 15.821], [3.999, 0.021, 15.915], [8.039, 3.252, 17.951], [4.195, 8.429, 12.726]]}, "structure_after_r2SCAN": {"cell_angstrom": [10.5, 10.5, 29.0], "elements": "O Si O O Si Si O O O O O Si O Si O Si O O Si O O O O Si Si O Si O Si O Si O O O Si Si O O Si O O O Si O Si O Si Si Si O O O Si Si O O O Si O O O O O O O Si O O O O O O O O O Hf Hf O O O O O O O O Hf O O O O O O O Hf O O O O O O Hf Hf O O O O Hf O Hf Hf O O O Hf Hf O O O O Hf O O O Hf O Hf O O O Hf Hf Hf O Hf O Hf O Hf Hf Hf Hf O O Hf O Tl O O Tl Ti O O O Tl Ti Tl Tl O Tl", "tags": "100000110010011000101101101111001010101110010001001100001110001000001010212211122222122112221212211112211111122111121221112122222222221111221111111111111111111", "positions_angstrom": [[8.399, 9.384, 9.553], [5.124, 1.172, 6.144], [5.323, 3.706, 8.482], [8.865, 1.651, 5.846], [7.66, 2.62, 6.365], [10.136, 1.412, 6.817], [8.117, 1.029, 12.446], [3.914, 0.321, 10.326], [8.237, 4.099, 6.113], [4.528, 6.225, 8.488], [0.061, 8.425, 12.144], [8.641, 9.618, 7.973], [7.549, 8.554, 5.122], [4.714, 1.415, 11.185], [3.639, 2.567, 11.557], [0.167, 6.698, 8.508], [8.772, 8.165, 7.271], [3.753, 8.69, 8.949], [2.89, 10.006, 9.369], [9.89, 0.076, 7.695], [10.093, 4.179, 10.128], [5.406, 0.957, 12.566], [0.75, 8.021, 7.711], [9.781, 7.196, 11.478], [1.126, 9.67, 11.882], [2.434, 0.303, 8.007], [7.367, 8.556, 10.503], [8.19, 7.449, 11.35], [2.498, 3.407, 10.788], [3.249, 4.454, 9.844], [5.025, 7.752, 8.532], [9.002, 6.321, 5.303], [5.967, 1.891, 10.236], [10.246, 2.674, 7.845], [9.52, 1.522, 11.855], [6.013, 2.256, 8.678], [0.235, 0.52, 12.198], [3.163, 4.462, 7.084], [10.446, 2.73, 9.454], [1.584, 4.209, 11.869], [6.667, 9.532, 11.556], [3.552, 1.296, 5.763], [1.809, 5.321, 6.782], [2.332, 9.563, 12.892], [9.44, 5.14, 6.331], [1.423, 5.681, 8.335], [2.34, 0.419, 6.398], [10.458, 4.325, 11.722], [8.935, 7.883, 5.663], [7.305, 10.165, 7.249], [1.596, 9.657, 10.293], [9.815, 3.026, 12.461], [4.047, 4.688, 8.476], [1.264, 8.144, 6.162], [5.156, 1.198, 7.781], [0.493, 4.634, 6.062], [6.207, 7.87, 9.625], [6.809, 0.126, 12.761], [9.489, 1.668, 10.223], [9.471, 5.82, 7.809], [0.996, 1.225, 5.992], [10.416, 8.448, 5.259], [9.986, 5.774, 12.26], [2.024, 6.709, 5.916], [6.22, 2.295, 5.653], [6.49, 9.203, 6.201], [7.465, 2.416, 7.97], [5.609, 8.139, 7.056], [10.378, 7.064, 10.0], [2.268, 9.375, 5.875], [1.511, 2.467, 9.881], [5.518, 10.246, 5.466], [3.865, 4.544, 23.97], [2.274, 6.113, 18.279], [6.349, 9.793, 22.203], [7.824, 2.793, 23.59], [8.852, 6.321, 19.858], [4.977, 7.987, 20.318], [7.705, 8.076, 19.906], [1.099, 2.79, 22.204], [3.867, 8.042, 23.967], [6.346, 2.794, 22.207], [9.072, 2.802, 22.002], [3.867, 1.043, 23.967], [9.716, 3.679, 15.748], [5.234, 4.544, 22.497], [3.824, 9.795, 22.01], [-0.336, 2.88, 18.446], [2.185, 2.873, 18.337], [1.099, 6.29, 22.206], [1.425, 1.038, 24.017], [9.119, 1.045, 23.956], [7.672, 1.08, 20.091], [-0.014, 4.54, 22.489], [-0.256, 9.77, 18.411], [6.679, 8.044, 24.018], [1.424, 4.538, 24.019], [-0.276, 1.066, 20.298], [2.458, 8.019, 19.978], [4.976, 1.068, 20.314], [1.031, 1.011, 18.641], [-0.011, 8.039, 22.487], [3.821, 6.295, 22.012], [2.472, 4.548, 20.275], [7.527, 9.976, 18.152], [5.042, 2.874, 18.429], [6.194, 1.087, 18.62], [2.48, 1.062, 20.115], [6.259, 8.006, 18.452], [-0.011, 1.039, 22.486], [6.68, 1.042, 24.017], [4.968, 9.747, 18.466], [5.012, 6.256, 18.326], [8.835, 9.811, 19.834], [3.599, 2.791, 19.889], [1.425, 8.041, 24.018], [2.259, 9.873, 18.251], [6.348, 6.293, 22.208], [1.102, 9.79, 22.201], [1.066, 4.546, 18.87], [5.007, 4.588, 20.337], [7.679, 4.511, 20.142], [9.118, 4.545, 23.963], [8.797, 2.78, 19.937], [9.119, 8.041, 23.958], [7.825, 6.291, 23.591], [3.819, 2.798, 22.012], [9.072, 6.294, 22.002], [6.677, 4.543, 24.02], [2.57, 2.789, 23.596], [7.826, 9.791, 23.588], [5.236, 1.042, 22.496], [9.075, 9.794, 22.002], [2.572, 9.789, 23.594], [-0.308, 8.005, 20.302], [6.269, 4.56, 18.728], [5.812, 0.803, 16.551], [3.647, 6.317, 19.876], [2.571, 6.289, 23.596], [5.237, 8.043, 22.495], [3.58, 9.769, 19.904], [7.515, 6.18, 18.217], [-0.287, 4.547, 20.385], [0.986, 8.057, 18.513], [0.509, 1.344, 16.638], [9.052, 6.262, 16.016], [6.424, 8.41, 16.482], [8.478, 0.874, 15.938], [0.098, 9.716, 15.199], [7.069, -0.346, 16.084], [-0.262, 6.206, 18.386], [6.82, 9.931, 14.182], [1.06, 7.885, 16.532], [1.62, 2.941, 15.244], [9.321, 2.311, 16.733], [2.796, 6.499, 15.913], [3.77, -0.662, 16.147], [7.61, 2.792, 18.093], [4.224, 8.255, 12.966]]}, "run_times": ["melt and quench of 2 cells with the learned potential PET-MAD, 64 runs (159 atoms): 1,997 to 5,311 s each on 4 vCPUs (AMD EPYC, Intel Xeon).", "r²SCAN relaxation, 125 runs (159 atoms): 112 to 1,273 s each on 16 vCPUs (AMD EPYC, Intel Xeon).", "HSE06 single point, 4 runs (159 atoms): 459 to 720 s each on 16 vCPUs (AMD EPYC)."]}